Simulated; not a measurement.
{"material": "amorphous Ge₃₅Te₃₆Se₂₉", "family": "infrared chalcogenide glasses", "design": {"base": "Ge", "second": "Te", "second_percent": 36, "third": "Se", "third_percent": 29, "fourth": null, "fourth_percent": 0}, "nominal_atomic_percent": {"Ge": 35.0, "Se": 29.0, "Te": 36.0}, "method": "One cell of this glass, which learned potentials quenched from the melt and DFT then relaxed. One cell's values scatter about the glass's. The melts were cooled under a load, which was chosen to bring six trial glasses near their measured densities. So fast a quench leaves more disorder than a real glass has, and the composition may really crystallise or unmix. The cells were relaxed in r²SCAN+rVV10 at one k-point, without spin, first by VASP and then more tightly by our DFT code, which moved this cell's atoms by up to 0.62 Å. The density, the neighbours, the spectrum and HSE06's levels are our DFT code's, of the cells as it left them. The moduli, the formation energy and any dielectric constant are VASP's, of the cells as VASP had left them. A cell counts as relaxed if no force is over 0.15 eV/Å. A learned potential proposes how the ions follow a strain or a field, and directions in which it slides are pinned. That can leave one cell's modulus a fifth too high. The moduli are Voigt's averages, an upper bound. Neighbours are counted within 0.4 Å of the sum of their covalent radii but not across four-membered rings, and their means are over the atoms. The mean bond length averages each kind of bond's median. The formation energy is from the elements' crystals and molecules, whose runs had their own cutoff and k-meshes, with no correction. The electrons' responses are plain r²SCAN's. The spectrum is our DFT code's, of independent electrons on a 2×2×2 mesh, with the empty bands raised by HSE06's shift. Tauc's line is fitted where α is 100,000 to 400,000 per cm. The index is at 1550 nm, from that spectrum alone. The index leaves out the defects' absorption, below the Tauc gap or under 0.25 eV in r²SCAN. From that cut up to the foot of the range of Tauc's fit, or to 0.2 eV above the cut if that is higher, ε₂ is capped by a curve of Tauc's form, (1 − cut/E)², which is scaled to meet the spectrum there, so that ε₂ falls to zero with no step. That shape is a choice. The cut, and the share of ε₂ that the cap keeps, are the whole glass's. A nearly gapless cell's index can be a fifth from the others'. In plain r²SCAN this cell's gap is 0.72 eV at Γ, but 0.59 eV on the spectrum's mesh, so a gap at Γ overstates its band gap.", "check_against_measurements": {"summary": "Against measurements on chalcogenide films and glasses, this method's mean error, and its root-mean-square error in a change, were: density 3% low and 4% (32 cases, and 1 with no value); Young's modulus 14% low and 20% (32 cases); index 7% high and 11% (18 cases); dielectric constant κ 4% high and 24% (8 cases, and 2 with no value); Tauc gap 22% low and 29% (27 cases). Over amorphous materials of all sorts, they were 1% high and 2% for 50 bond lengths, and 1% high and 13% for 53 coordination numbers. Between like materials the Tauc gap did no better than predicting no change. There were too few cases to judge dielectric constant κ. No formation energy or thermal conductivity was compared. The check didn't have the cap on the spectrum, or our DFT code's relaxation, spectra and levels, so the errors with those are untested.", "properties": {"density": {"bar": "met", "least_change_taken_as_resolved": "10%"}, "Young's modulus": {"bar": "missed, with an error in a change of 20%, against a bar of 13% and 44% for predicting no change", "least_change_taken_as_resolved": "22%"}, "refractive index": {"bar": "missed, with an error in a change of 11%, against a bar of 3.5% and 22% for predicting no change", "least_change_taken_as_resolved": "13%"}, "mean bond length": {"bar": "missed, with an error in a change of 2.7% among films, against a bar of 2% and 22% for predicting no change", "least_change_taken_as_resolved": "4%"}, "mean coordination number": {"bar": "missed, with an error in a change of 13% (15% among films), against a bar of 10% and 69% for predicting no change", "least_change_taken_as_resolved": "17%"}}, "failed": {"Tauc gap, between like materials": "an error in a change of 29%, against a bar of 9% and 24% for predicting no change"}}, "atoms_in_the_cell": {"Ge": 35, "Se": 29, "Te": 36}, "density_g_per_cm3": 4.953, "youngs_modulus_gpa": null, "mean_coordination": 2.74, "mean_bond_length_angstrom": 2.546, "formation_energy_ev_per_atom": -0.047, "refractive_index": 3.494, "tauc_gap_ev": null, "bulk_modulus_gpa": null, "shear_modulus_gpa": null, "hse06_gap_between_levels_at_gamma_ev": 1.03, "failures": ["It gave no response to a field. As VASP had left it, its gap in r²SCAN is under 0.25 eV, which is too narrow for a finite field."], "structure_from_the_learned_potential": {"cubic_cell_side_angstrom": 14.575, "positions_angstrom": {"Ge": [[11.348, 10.846, 9.939], [1.834, 8.203, 11.456], [11.084, 1.206, 6.786], [5.53, 9.126, 11.776], [4.13, 2.829, 10.326], [13.184, 2.743, 4.395], [6.183, 4.112, 10.985], [8.033, 0.007, 0.339], [0.509, 9.448, 9.585], [14.22, 11.858, 12.12], [13.679, 13.602, 9.03], [13.793, 11.992, 0.038], [1.864, 0.387, 11.879], [11.58, 6.057, 4.083], [0.517, 8.411, 0.049], [8.705, 14.002, 7.232], [7.53, 11.13, 10.564], [9.0, 6.519, 6.959], [5.352, 7.945, 8.245], [7.407, 13.585, 3.766], [14.387, 1.619, 0.861], [3.194, 4.79, 1.696], [5.723, 4.641, 7.298], [2.549, 9.781, 5.331], [11.377, 5.226, 0.261], [1.46, 4.29, 12.614], [13.904, 10.198, 3.911], [8.141, 3.277, 13.382], [11.602, 6.78, 9.254], [6.13, 10.607, 5.338], [6.09, 6.958, 4.369], [0.548, 1.141, 6.858], [8.436, 7.315, 3.198], [4.721, 6.679, 14.198], [11.332, 9.643, 1.893]], "Se": [[14.209, 0.64, 4.7], [4.083, 7.349, 11.001], [7.037, 5.375, 9.136], [11.826, 10.634, 14.354], [7.619, 2.24, 11.29], [12.9, 13.707, 11.266], [10.967, 5.178, 7.609], [10.067, 7.837, 4.953], [10.624, 13.652, 5.866], [7.647, 8.745, 10.678], [10.871, 2.719, 5.0], [9.332, 1.422, 8.37], [2.018, 3.944, 10.319], [11.776, 11.278, 3.563], [10.565, 8.807, 8.636], [7.045, 8.705, 6.433], [5.175, 11.34, 10.884], [2.189, 9.683, 13.27], [0.435, 6.447, 12.543], [13.34, 3.397, 2.125], [13.332, 9.715, 11.377], [4.046, 6.242, 6.876], [13.048, 1.357, 8.257], [4.294, 0.809, 11.533], [10.433, 6.874, 13.233], [8.097, 11.389, 4.317], [10.434, 3.019, 13.745], [6.805, 0.04, 5.872], [13.926, 4.534, 5.793]], "Te": [[4.924, 12.335, 6.894], [8.892, 9.065, 1.288], [2.173, 0.947, 1.661], [3.471, 10.075, 7.762], [0.834, 10.809, 1.704], [2.29, 13.632, 14.252], [9.485, 14.455, 2.518], [14.006, 2.701, 13.088], [4.471, 9.72, 3.543], [10.981, 5.284, 11.298], [5.73, 5.394, 1.852], [2.0, 12.205, 11.05], [6.429, 12.536, 0.302], [9.576, 5.034, 2.36], [1.483, 3.58, 6.93], [1.654, 14.014, 8.648], [7.519, 4.647, 5.404], [3.582, 3.66, 13.892], [12.709, 14.212, 0.895], [2.592, 7.33, 1.467], [12.79, 7.488, 2.113], [14.192, 7.0, 8.694], [9.568, 14.286, 12.819], [1.382, 7.464, 5.055], [6.709, 2.23, 0.696], [5.806, 9.17, 14.317], [13.581, 8.299, 6.084], [8.646, 11.604, 8.247], [4.573, 2.322, 7.752], [4.662, 2.241, 4.337], [7.238, 5.686, 12.792], [12.965, 11.464, 7.849], [2.376, 3.64, 3.916], [8.973, 11.603, 12.686], [1.024, 11.861, 5.217], [5.169, 13.751, 2.449]]}}, "structure_relaxed_by_dft": {"cubic_cell_side_angstrom": 14.675, "positions_angstrom": {"Ge": [[11.395, 10.796, 10.185], [1.783, 8.019, 11.594], [11.176, 1.224, 6.854], [5.523, 9.159, 11.882], [4.084, 2.874, 10.405], [13.316, 2.778, 4.395], [6.148, 4.161, 11.005], [8.229, 0.199, 0.383], [0.531, 9.203, 9.674], [14.357, 11.733, 12.136], [13.734, 13.65, 9.127], [14.174, 12.058, 14.646], [1.727, 0.286, 11.8], [11.732, 6.174, 4.2], [0.505, 8.342, 0.145], [8.844, 14.052, 7.408], [7.582, 11.2, 10.777], [9.005, 6.622, 7.023], [5.361, 8.11, 8.259], [7.448, 13.803, 3.913], [14.397, 1.443, 0.883], [3.381, 4.768, 1.609], [5.669, 4.786, 7.376], [2.459, 10.026, 5.389], [11.7, 5.776, 0.295], [1.556, 4.128, 12.779], [13.914, 10.328, 3.968], [8.202, 3.327, 13.329], [11.659, 6.824, 9.312], [6.128, 10.752, 5.378], [6.197, 7.0, 4.185], [0.499, 1.239, 6.987], [8.566, 7.3, 3.136], [4.677, 6.758, 14.276], [11.378, 9.774, 1.809]], "Se": [[14.325, 0.69, 4.798], [4.098, 7.383, 11.031], [7.026, 5.473, 9.188], [12.051, 10.736, 14.428], [7.523, 2.232, 11.323], [13.054, 13.691, 11.397], [10.959, 5.244, 7.658], [10.084, 7.89, 4.973], [10.713, 13.763, 5.95], [7.674, 8.797, 10.835], [11.013, 2.783, 5.095], [9.458, 1.427, 8.476], [1.944, 3.9, 10.434], [11.784, 11.345, 3.549], [10.627, 8.857, 8.72], [7.023, 8.83, 6.413], [5.222, 11.408, 11.029], [2.034, 9.645, 13.336], [0.512, 6.266, 12.848], [13.453, 3.312, 2.089], [13.415, 9.584, 11.402], [3.988, 6.381, 6.978], [13.099, 1.369, 8.368], [4.185, 0.833, 11.588], [10.399, 7.161, 13.388], [8.049, 11.554, 4.248], [10.491, 2.807, 13.699], [6.935, 0.038, 6.098], [14.151, 4.604, 5.667]], "Te": [[5.015, 12.43, 7.062], [8.944, 9.108, 1.232], [1.942, 0.424, 1.768], [3.471, 10.205, 7.805], [0.887, 10.65, 1.757], [2.198, 13.55, 14.193], [9.525, 0.02, 2.668], [14.225, 2.487, 13.183], [4.348, 10.139, 3.581], [11.02, 5.524, 11.467], [5.899, 5.483, 1.736], [1.988, 12.188, 11.014], [6.79, 12.773, 14.593], [9.816, 5.111, 2.27], [1.519, 3.607, 6.911], [1.618, 14.109, 8.592], [7.466, 4.792, 5.414], [3.686, 3.377, 14.057], [12.779, 14.092, 0.79], [2.599, 7.267, 1.594], [12.846, 7.592, 2.13], [14.219, 6.902, 8.668], [9.89, 0.311, 13.039], [1.362, 7.682, 5.091], [6.896, 2.395, 0.696], [5.676, 9.246, 14.438], [13.568, 8.439, 5.991], [8.696, 11.664, 8.432], [4.665, 2.404, 7.877], [5.18, 2.144, 3.936], [7.24, 5.737, 12.787], [12.905, 11.503, 8.05], [2.792, 3.371, 3.763], [8.908, 11.894, 12.972], [0.787, 12.0, 5.334], [5.142, 14.16, 2.734]]}}, "structure_as_vasp_had_left_it": {"cubic_cell_side_angstrom": 14.664, "positions_angstrom": {"Ge": [[11.444, 10.84, 10.01], [1.793, 8.084, 11.62], [11.153, 1.222, 6.845], [5.541, 9.16, 11.863], [4.072, 2.953, 10.389], [13.26, 2.792, 4.385], [6.149, 4.201, 11.049], [8.108, 0.111, 0.373], [0.552, 9.271, 9.69], [14.319, 11.791, 12.122], [13.733, 13.699, 9.09], [14.072, 12.096, 14.638], [1.667, 0.377, 11.806], [11.729, 6.086, 4.064], [0.557, 8.458, 0.193], [8.785, 14.061, 7.326], [7.567, 11.205, 10.68], [9.058, 6.542, 6.999], [5.396, 8.049, 8.319], [7.505, 13.684, 3.87], [14.382, 1.505, 0.869], [3.297, 4.909, 1.688], [5.712, 4.748, 7.385], [2.523, 9.913, 5.364], [11.521, 5.338, 0.191], [1.521, 4.248, 12.776], [13.936, 10.263, 3.988], [8.229, 3.352, 13.41], [11.656, 6.824, 9.303], [6.2, 10.672, 5.397], [6.224, 6.986, 4.266], [0.511, 1.293, 6.977], [8.579, 7.28, 3.178], [4.796, 6.719, 14.242], [11.438, 9.713, 1.847]], "Se": [[14.313, 0.723, 4.797], [4.101, 7.362, 11.069], [7.08, 5.446, 9.19], [12.004, 10.727, 14.436], [7.547, 2.288, 11.377], [13.001, 13.721, 11.352], [11.007, 5.188, 7.674], [10.166, 7.825, 4.963], [10.707, 13.74, 5.944], [7.715, 8.808, 10.837], [10.956, 2.756, 5.066], [9.391, 1.43, 8.426], [1.958, 4.066, 10.424], [11.814, 11.32, 3.569], [10.673, 8.853, 8.606], [7.077, 8.732, 6.443], [5.199, 11.381, 10.947], [2.072, 9.741, 13.326], [0.462, 6.379, 12.906], [13.409, 3.358, 2.084], [13.395, 9.632, 11.384], [4.035, 6.358, 6.999], [13.077, 1.427, 8.354], [4.118, 0.968, 11.659], [10.398, 6.962, 13.34], [8.174, 11.472, 4.356], [10.515, 3.047, 13.739], [6.876, 0.025, 5.979], [14.058, 4.661, 5.629]], "Te": [[5.001, 12.374, 7.01], [8.99, 9.07, 1.277], [1.989, 0.606, 1.711], [3.49, 10.138, 7.793], [0.863, 10.773, 1.771], [2.14, 13.628, 14.182], [9.534, 14.606, 2.589], [14.21, 2.555, 13.141], [4.462, 9.906, 3.583], [10.974, 5.392, 11.364], [5.861, 5.461, 1.809], [1.969, 12.221, 10.993], [6.479, 12.746, 0.309], [9.733, 5.017, 2.327], [1.461, 3.724, 6.91], [1.64, 14.161, 8.624], [7.492, 4.705, 5.425], [3.645, 3.546, 14.088], [12.72, 14.182, 0.746], [2.667, 7.44, 1.599], [12.897, 7.541, 2.08], [14.25, 6.924, 8.72], [9.613, 14.431, 12.916], [1.357, 7.603, 5.095], [6.845, 2.371, 0.735], [5.781, 9.245, 14.403], [13.614, 8.446, 6.111], [8.714, 11.672, 8.357], [4.605, 2.405, 7.854], [4.931, 2.215, 4.062], [7.292, 5.785, 12.83], [13.079, 11.525, 7.925], [2.59, 3.484, 3.831], [8.964, 11.739, 12.851], [0.939, 11.964, 5.265], [5.228, 13.847, 2.592]]}}, "notes_on_the_results": {"why_null": "Values of tauc_gap_ev that aren't known to be sound are left out. Values of youngs_modulus_gpa, bulk_modulus_gpa and shear_modulus_gpa that aren't known to be sound are left out."}, "run_times": ["melt and quench on a learned NEP in LAMMPS, and an anneal on PET-MAD-S 1.6, 6 runs (100 atoms): 683 to 1,253 s each on 4 vCPUs (AMD EPYC, Intel Xeon).", "r²SCAN+rVV10 relaxation in our DFT code, 6 runs (100 atoms): 69 to 261 s each on 8 vCPUs (AMD EPYC, Intel Xeon).", "r²SCAN optical spectrum and HSE06 levels in our DFT code, 6 runs (100 atoms): 128 to 196 s each on 16 vCPUs (AMD EPYC, Intel Xeon)."]}